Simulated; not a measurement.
{"formula": "TiZn2", "space_group": "P6_3/mmc", "property": "surface energy and work function", "of": {"face": "(1 0 -1 0)", "termination": "half a plane of Zn, with 2 Zn at 0.74 Å and Ti2Zn at 1.46 Å beneath it as cut"}, "method": {"name": "r²SCAN on a slab", "program": "dft", "known_error": "In our r²SCAN tests on four faces of Fe and Ni, work functions were 0.25 to 1.0 eV too low, and Fe's mean surface energy matched measurement; other magnets' are untested."}, "notes": ["Those differ slightly, which adds to the error of any difference between the runs, and can by itself fail a check.", "The slab was started in the crystal's magnetic order, and no other was tried at the face.", "The surface stress is rough: in our test on one face of a metal, it went from 0.8 to 1.9 N/m with the mesh and the thickness.", "The moments are sizes, for each element's outermost atoms, however deep those lie. Each is within a sphere whose radius is about 0.4 of its atom's shortest bond, so a change in that bond at the face changes the value by that alone.", "The cut leaves half of one plane on each side, and a face that ends in a whole plane can have very different values.", "The cut breaks 34.4 Ti–Zn (2.92 to 2.95 Å), 24.6 Zn–Zn (2.52 to 2.58 Å) and 4.9 Ti–Ti (3.09 Å) bonds per nm², for the two new faces together.", "The slab is bare and stoichiometric. A learned potential (PET-OMat) chose its cut and starting positions, from which r²SCAN relaxed it. A reconstruction may have been missed, and no other thickness was tried.", "The remaining notes are on the crystal's structure and ground state.", "r²SCAN can give a metal moments that are too large, or that the real one lacks, and can choose the wrong order."], "values": {"surface_energy_J_per_m2": 1.79, "work_function_eV": 4.41, "tensile_surface_stress_averaged_over_directions_N_per_m": 1.7, "outer_atoms_move_out_from_slab_middle_A": {"Zn": -0.28}, "moment_within_spheres_of_topmost_atoms_μB": {"Ti": 1.14}, "their_moment_within_spheres_in_the_crystal_μB": {"Ti": 1.09}}, "structure": {"cell": {"a": 5.022, "c": 8.108}, "sites": [["Ti", "4f", "1/3", "2/3", 0.0654], ["Zn", "2a", 0, 0, 0], ["Zn", "6h", 0.8287, 0.6574, 0.25]], "relaxed_in": "r²SCAN", "starting_structure": "a measured one from the Crystallography Open Database", "slab": {"atoms": 36, "thickness_A": 13.0, "surface_cell": {"a": 5.02, "b": 8.11, "gamma": 90.0}}}, "ground_state": {"method": "r²SCAN", "program": "dft", "energy_above_hull_meV_per_atom": 0, "magnetic_order": "ferromagnetic"}, "notes_on_the_results": {"notes": ["Another cut of this face gives 1.72 J/m²."]}, "run_times": {"this_property": ["The learned potential PET-OMat, first guess at the structure, which DFT may not use (12 atoms): 10 s on 4 vCPUs (Intel Xeon).", "The learned potential PET-OMat, screening and relaxations of candidate slabs, 4 runs (at most 96 atoms): from 47 s (1 face) to 3.3 min (12 faces) on 16 vCPUs, summing to 6.4 min.", "r²SCAN relaxation in a fixed cell, 6 runs (spin-polarised, cell with vacuum): from 55 s (24 atoms, 64 k-points, 5 steps) to 7.0 min (72 atoms, 16 k-points, 4 steps) on 16 vCPUs (AMD EPYC), summing to 21 min.", "r²SCAN single point, 8 runs (spin-polarised): from 18 s (12 atoms, 968 k-points) to 6.1 min (72 atoms, 36 k-points, cell with vacuum) on 16 vCPUs (AMD EPYC), summing to 18 min.", "r²SCAN single point (72 atoms, 36 k-points, spin-polarised, cell with vacuum): 7.3 min on 32 vCPUs (AMD EPYC).", "r²SCAN single point (36 atoms, 66 k-points, spin-polarised, cell with vacuum): 13 min on 16 vCPUs (AMD EPYC).", "Together these used 19 vCPU-hours.", "These runs were for 6 cuts of its faces together."]}}